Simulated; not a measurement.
{"formula": "RbZnScSe3", "space_group": "Cmcm", "property": "Bader charges", "method": {"name": "r²SCAN+rVV10, with Bader's analysis of the density", "program": "our DFT code", "known_error": "In our tests on over 100 crystals, our DFT code's and VASP's mean charges of an element differed by 0.01 e in the median, and by about 0.3 e at most, in perchlorates, where our DFT code's match a calculation with all the electrons."}, "notes": ["A Bader charge is not an oxidation state: in a salt it's usually smaller, and in an alloy it also counts how the atoms share the space.", "Our own script averages the atoms' charges, and gives any maximum of the density on a bond between two like atoms of a non-metal or metalloid to those atoms.", "The remaining notes are on the crystal's structure and ground state.", "The gap in r²SCAN+rVV10 is typically 20 to 30% too narrow, by our tests."], "values": {"mean_charges_e": {"Rb": 0.82, "Zn": 0.73, "Sc": 1.82, "Se": -1.12}, "mean_basin_volumes_Å3": {"Rb": 27.4, "Zn": 13.5, "Sc": 10.8, "Se": 34.7}}, "structure": {"cell": {"a": 3.966, "b": 15.06, "c": 10.442}, "sites": [["Rb", "4c", 0, 0.2546, 0.25], ["Zn", "4c", 0, 0.5387, 0.25], ["Sc", "4a", 0, 0, 0], ["Se", "4c", 0, 0.9398, 0.25], ["Se", "8f", 0, 0.3802, 0.5512]], "relaxed_in": "r²SCAN+rVV10", "starting_structure": "a calculated one, made by putting other elements into a structure from the Materials Project or the Crystallography Open Database and relaxing it with the learned potential PET-OMat"}, "ground_state": {"method": "r²SCAN+rVV10", "program": "our DFT code", "energy_above_hull_meV_per_atom": 0, "magnetic_order": "none"}, "run_times": {"this_property": ["Our DFT code, r²SCAN+rVV10 single point with Bader charges (12 atoms, 120 k-points): 49 s on 4 vCPUs (Intel Xeon)."]}}